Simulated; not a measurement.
{"material": "amorphous Zr₈₇Hf₁₃ oxide", "nominal_atomic_percent": {"Hf": 4.33, "O": 66.67, "Zr": 29.0}, "how_its_cells_were_made": "The learned potential PET-MAD-S 1.6 cooled 6 melts of about 100 atoms (starting temperature 3500 to 4100 K) at 76 to 260 K/ps, with its pressure corrected to DFT's, to 45% of their starting temperature, and then to 300 K in a few ps. VASP, in r²SCAN+rVV10 without spin, then relaxed each glass's atoms and volume at 0 K. Springs kept the hot anions from pairing. So fast a quench leaves more disorder than a real glass has, and the composition may really crystallise or unmix.", "cell": "Number 3 of 6. One cell's values scatter about the glass's.", "atoms_in_the_cell": {"Hf": 4, "O": 66, "Zr": 29}, "structure": {"method": "A learned potential's quench, last relaxed in r²SCAN+rVV10 by our DFT code.", "cubic_cell_side_angstrom": 10.579, "positions_angstrom": {"Hf": [[8.1, 4.18, 4.57], [3.93, 5.04, 0.51], [9.53, 9.99, 6.44], [0.79, 2.55, 9.11]], "O": [[2.93, 0.52, 7.8], [0.05, 6.7, 1.96], [0.21, 2.96, 0.52], [1.6, 0.75, 9.82], [5.38, 5.86, 1.56], [9.46, 1.0, 1.27], [2.43, 4.64, 1.9], [0.97, 1.75, 3.15], [7.45, 10.21, 9.72], [4.21, 6.43, 3.98], [9.44, 3.42, 2.99], [2.72, 3.21, 9.02], [6.77, 5.69, 5.3], [0.9, 7.64, 4.3], [2.58, 1.01, 4.98], [4.77, 0.05, 0.41], [8.5, 9.01, 1.16], [7.56, 10.35, 3.17], [0.42, 9.21, 0.44], [0.52, 5.48, 10.44], [7.73, 7.01, 2.31], [0.46, 2.09, 7.17], [9.96, 7.09, 6.81], [5.66, 8.14, 10.54], [4.63, 3.52, 7.22], [7.98, 5.81, 7.68], [0.99, 9.66, 6.21], [5.38, 8.67, 7.55], [6.18, 8.09, 5.02], [8.06, 8.84, 7.45], [7.35, 3.17, 8.88], [4.73, 3.17, 0.59], [8.34, 4.65, 0.61], [9.83, 1.07, 5.11], [5.47, 0.46, 5.94], [6.73, 4.55, 3.09], [9.15, 6.15, 4.48], [7.37, 2.27, 3.9], [2.59, 3.41, 5.78], [2.91, 8.05, 7.4], [8.06, 0.76, 7.01], [4.75, 6.08, 7.29], [5.57, 8.81, 2.47], [4.18, 3.23, 3.51], [7.07, 1.72, 1.11], [7.33, 3.4, 6.3], [2.62, 6.0, 5.71], [5.21, 1.24, 8.5], [5.74, 5.59, 9.61], [9.47, 1.56, 9.21], [2.55, 10.03, 2.35], [9.82, 3.88, 5.78], [3.69, 9.13, 4.66], [2.63, 1.76, 1.18], [9.79, 3.91, 8.8], [3.08, 7.08, 1.27], [10.54, 9.88, 3.05], [1.0, 5.18, 7.45], [10.31, 9.98, 8.31], [2.99, 8.73, 9.89], [8.63, 7.14, 9.83], [5.09, 0.89, 2.98], [8.9, 8.75, 4.94], [0.54, 7.69, 9.02], [3.11, 5.91, 9.42], [1.0, 4.56, 3.99]], "Zr": [[9.22, 9.06, 9.78], [8.88, 2.61, 7.39], [7.18, 6.26, 0.41], [4.15, 7.58, 5.87], [3.14, 1.48, 3.05], [1.72, 9.51, 8.28], [5.85, 9.99, 4.23], [9.49, 8.04, 3.0], [6.14, 6.52, 3.43], [8.58, 2.69, 10.56], [0.85, 0.52, 1.24], [3.02, 4.82, 3.97], [6.49, 10.36, 7.88], [1.3, 7.29, 0.28], [5.98, 2.8, 2.45], [0.44, 6.0, 5.53], [6.35, 4.54, 7.74], [3.0, 4.85, 7.52], [1.64, 9.48, 4.34], [0.78, 2.57, 5.16], [7.99, 7.21, 6.12], [3.97, 8.89, 1.23], [0.26, 4.54, 1.82], [9.97, 5.94, 8.63], [3.95, 1.65, 6.6], [3.79, 1.55, 9.99], [9.05, 1.26, 3.23], [6.83, 10.14, 1.11], [4.51, 7.5, 8.96]]}}, "density": {"method": "The volume that VASP's r²SCAN+rVV10 gave after the learned potential's quench.", "known_error": "It was 4% from the measured density (root mean square) in 45 oxide glasses and dense films.", "g_per_cm3": 6.19}, "thermal_conductivity": {"method": "Calculated by the harmonic theory of Allen and Feldman, in r²SCAN+rVV10 without spin, by our plane-wave PAW DFT code. That relaxed the cell's atoms again at its volume, to 0.003 eV/Å, and found its force constants by perturbation theory, at 500 eV and Γ. They were interpolated to 4×4×4 wavevectors, with the long-ranged forces of the Born charges. A mode's diffusivity sums its couplings to the others by the heat flux, and we gave that sum's delta function a Gaussian's standard deviation of 1.1 meV, which is four spacings of the lower half of the modes. The modes have Bose–Einstein statistics, and the structure is frozen at every temperature. Anharmonicity, the long free paths of sound waves, any electrons' heat and a film's interfaces are left out.", "known_error": "It usually reads low, and it failed its check on films. For about 55 bulk oxide glasses at room temperature, it gave a median 0.8 of the measured value, and 0.65 to 1.1 for eight in ten. About a quarter of those were measured as diffusivities, which we multiplied by our own heat capacities. For 19 oxide and nitride films the median was 0.8 too, but that range was 0.5 to 1.6, and it predicted the changes between one laboratory's films no better than assuming none. In–Zn and In–Ga–Zn oxides read 0.45 to 0.75, and no oxide of Hf or Zr could be checked. Other temperatures are nearly unchecked, and the cold values can be much lower still, as Si₃N₄'s was at 100 K.", "at_300_k_w_per_m_k": 1.09, "along_x_y_and_z_at_300_k_w_per_m_k": [1.11, 1.07, 1.11], "by_temperature_w_per_m_k": {"100 K": 0.508, "150 K": 0.738, "200 K": 0.902, "250 K": 1.01, "300 K": 1.09, "400 K": 1.19, "500 K": 1.24, "600 K": 1.27}}, "dielectric_response": {"method": "Perturbation theory in r²SCAN+rVV10 by our DFT code, on a shifted 2×2×2 mesh, with the ions' part from the harmonic modes at Γ. One soft mode can dominate that part in a cell.", "known_error": "These weren't themselves checked against measurements. In 356 oxide cells both constants were a median 2% above those of a method in VASP, whose static constant erred by about 25% against measured oxides. That one was 1.6 to 1.8 times too high for five of nine films with much La or Zr, and only 0.4 to 0.6 of the four highest measured constants, those of Nb₂O₅, SrTa₂O₆, LaLuO₃ and a bismuth borate.", "electronic_dielectric_constant": 4.91, "static_dielectric_constant": 29.9, "mean_born_charges_e": {"Hf": 5.13, "O": -2.63, "Zr": 5.28}}, "notes_on_the_results": {"remarks": ["1 of the 6 melts showed Bragg peaks at first, and ended amorphous only when cooled again, faster."]}, "run_times": ["r²SCAN+rVV10 relaxation, perturbation theory with a field and Allen–Feldman sums in our DFT code (99 atoms): 593 s on 16 vCPUs (AMD EPYC)."]}